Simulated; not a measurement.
{"film": "amorphous In–Zn oxide (In:Zn = 1:2)", "defect": "two added H, from a split H₂", "method": "Plane-wave PAW DFT in VASP 6.6.1, with the potentials In_d, Ga_d_GW, Zn, O and H, at 450 eV, in a periodic amorphous cell of about 72 metal atoms, made self-consistent at the one k-point (¼, ¼, ¼). Each run begins with a rough one in PBEsol, which in a charged cell gives a BRMIX warning, as it starts from neutral atoms. Every run is a single point at a structure that r²SCAN relaxed in our DFT code, in a cell that a learned potential had quenched. A defect's structure is a minimum from a search about one site. It needn't be the lowest there, nor its charge the stable one. The cell has one defect for about 100 O, and a uniform background cancels any charge. Its O are matched to the perfect film's by the least movement, which also names any vacant site, and a distance from the defect is from the nearest of that site and its H. r²SCAN and LAK are meta-GGAs, and HSE06 is a screened hybrid. A quadrupole coupling, as NMR sees it, is C_Q = eQV_zz/h, where V_zz is the largest principal value in size of the electric field gradient at the nucleus, with the atoms at rest and no spin. η is that tensor's asymmetry, from 0 to 1, and near 1 the sign of C_Q means little. Q is 2.85783 for ²H, −25.58 for ¹⁷O, 772 for ¹¹⁵In, 107 for ⁷¹Ga and 122 for ⁶⁷Zn, in mb (Pyykkö, Mol. Phys. 116, 1328, 2018), the last good to 8%. The cores are frozen, so their polarisation is left out. The atoms described are any H, any hydroxyl's O, the nearest metal to any H on metal and, where electrons are trapped, the nearby metal or pair of metals whose spheres gain most s electrons in r²SCAN. Beside an H, those must also match the metals that hold the electrons in our DFT code. If that leaves no O or no metal, the most changed one is added, which is that within 4 Å whose 1s level the defect moves most, up or down. In, Ga and Zn count as bonded to O within 2.65, 2.35 and 2.5 Å, and to H within 2.45, 2.2 and 2.25, and H to O within 1.3.", "film's_making": "The film is modelled by 7 cubic, periodic and stoichiometric cells of 156 atoms, with no surface and no hydrogen of their own. A learned potential cooled each from a melt, at 10 K/ps from 1,900 to 700 K, at no pressure. 1 more of this film's cells was dropped for beginning to crystallise. r²SCAN relaxed the cells to zero pressure, though a cube keeps a shear stress of about 1 GPa, and aged them: it put a vacancy (neutral, and +2) or a proton at each O, or a hydride beside each metal atom, relaxed, undid that and relaxed again, and kept any form that was over 0.04 eV lower with no O–O or metal–metal bond. A wider search can still find lower ones. A sputtered or ALD film isn't made so, and its structure may differ.", "known_errors": "Against PySCF's r²SCAN with all electrons in 11 small molecules, the gradients at In, Ga and Zn were on average 10 to 12% too small with the usual potentials, and 2 to 4% with semicore ones, which free the next s and p shells. With either they were about 4% too small at O, and 3% too large at H. In four cells of amorphous InGaZnO₄, semicore potentials raised In's by 10%, Ga's by 9% and Zn's by 4%. No value here is corrected for that. In five defects' cells with the usual potentials, a cutoff of 600 eV or four k-points moved an element's in r²SCAN by under 1% on average. No larger cell was tried, and no second code has repeated a film.", "lab_check": "Against seven measured couplings of Zn, Ga and O in crystalline oxides and hydroxides, r²SCAN's median miss was 20%, which misses our bar of 15%, LAK's 20% and HSE06's 18%. r²SCAN's were 20 to 26% too small at three Ga, 43% at the one Zn, and up to 17% too large at three O. With semicore potentials, which we tried afterwards, its median miss was 18%. We found none at In or H, or in a film.", "series": "Quadrupole couplings: split H₂ molecules in amorphous In–Zn oxide (In:Zn = 1:2)", "cell": {"name": "cell 3, site 130", "atoms_with_no_defect": "In24 Zn48 O84", "side_Å": 12.44, "film's_density_g/cm³": 6.17}, "charge": "0", "hydrogen_is": "one H on metal and a hydroxyl", "atoms_within_4_Å_of_the_defect_or_described_below,_by_their_numbers_in_this_cell,_xyz_in_Å": "H 156: 0.00 0.00 0.00; H 157: 0.75 0.49 -1.26; O 131: -0.50 -0.49 0.71; Zn 64: -0.63 0.27 -2.06; Zn 39: 2.38 -0.96 -0.35; Zn 35: 0.60 -0.24 2.32; Zn 63: -2.25 0.43 0.95; O 143: -2.03 1.24 -0.92; In 7: -0.96 -2.43 -0.20; O 84: 2.29 0.17 1.30; O 153: 1.02 -2.28 -1.08; O 155: 3.55 0.06 -1.58; O 77: -1.33 -1.64 -2.17; O 80: 1.88 2.42 -3.30; O 98: -0.76 0.95 -3.87; O 130: 0.47 2.94 0.71; Zn 32: 3.41 1.85 -2.28; In 3: 2.55 2.33 1.03; O 110: -2.02 2.33 1.62; Zn 71: 0.64 3.70 -2.70; Zn 56: 1.01 1.40 -4.68; In 8: -1.55 3.26 -0.31; O 127: -0.71 -3.14 1.89; Zn 70: 3.60 -1.15 -3.12; Zn 48: 0.15 -2.88 -2.86; O 74: -2.79 -0.77 2.42; O 138: -0.32 0.77 3.70; In 2: -0.27 2.69 2.73; O 151: 1.34 -1.86 3.10; O 87: 3.50 3.17 -0.77", "nuclei": [{"nucleus": "²H of atom 156", "is": "a hydroxyl's H", "neighbours_(and_how_many_O_each_metal_has)": "nearest O at 0.993 and 2.55 Å; its O has Zn at 1.96 Å (4 O), Zn at 2.00 Å (5 O), In at 2.20 Å (6 O); H at 1.54 Å", "C_Q_MHz": {"r²SCAN": 0.211, "LAK": 0.207, "HSE06": 0.212}, "η": {"r²SCAN": 0.06, "LAK": 0.07, "HSE06": 0.06}}, {"nucleus": "²H of atom 157", "is": "an H on metal", "neighbours_(and_how_many_O_each_metal_has)": "Zn at 1.61 Å (3 O); nearest O at 2.52 and 2.79 Å; H at 1.54 Å", "C_Q_MHz": {"r²SCAN": 0.052, "LAK": 0.055, "HSE06": 0.053}, "η": {"r²SCAN": 0.26, "LAK": 0.24, "HSE06": 0.27}}, {"nucleus": "¹⁷O of atom 131", "is": "a hydroxyl's O", "neighbours_(and_how_many_O_each_metal_has)": "Zn at 1.96 Å (4 O), Zn at 2.00 Å (5 O), In at 2.20 Å (6 O); H at 0.993 Å", "from_the_defect_Å": 0.99, "in_the_perfect_film": "Zn at 1.95 Å (5 O), Zn at 1.95 Å (4 O), In at 2.11 Å (6 O), Zn at 2.27 Å (4 O)", "moved_from_there_Å": 0.41, "in_the_perfect_film_in_r²SCAN": {"C_Q_MHz": -2.41, "η": 0.23}, "C_Q_MHz": {"r²SCAN": -4.44, "LAK": -4.77, "HSE06": -4.43}, "η": {"r²SCAN": 0.62, "LAK": 0.55, "HSE06": 0.63}}, {"nucleus": "⁶⁷Zn of atom 64", "is": "the nearest metal to an H on metal", "neighbours": "O at 1.94, 2.04 and 2.05 Å; H at 1.61 Å; nearest metal Zn at 3.05 Å", "from_the_defect_Å": 1.61, "in_the_perfect_film": "O at 1.94, 1.97, 1.97 and 2.27 Å; nearest metal In at 3.02 Å", "moved_from_there_Å": 0.37, "in_the_perfect_film_in_r²SCAN": {"C_Q_MHz": 34.6, "η": 0.22}, "C_Q_MHz": {"r²SCAN": -17.7, "LAK": -17.9, "HSE06": -18.9}, "η": {"r²SCAN": 0.66, "LAK": 0.66, "HSE06": 0.62}}], "other_atoms_within_4_Å": {"columns": "the atom (and its neighbours), its distance from the defect in Å, C_Q in MHz in the perfect film in r²SCAN, the same here in r²SCAN, LAK and HSE06, and η here in r²SCAN", "rows": ["Zn 39 (4 O) 2.36 19.8 17.9 18.4 18.3 0.44", "Zn 35 (4 O) 2.41 17.1 19.6 19.9 19.8 0.32", "Zn 63 (5 O) 2.48 29.1 22.0 22.6 22.2 0.60", "O 143 (In2Zn2) 2.55 2.18 1.72 1.66 1.80 0.39", "In 7 (6 O) 2.62 183 116 115 123 0.95", "O 84 (InZn3) 2.64 -2.16 -2.12 -2.03 -2.26 0.85", "O 153 (In2Zn2) 2.72 -1.92 2.68 2.59 2.69 0.49", "O 155 (Zn4) 2.85 -2.60 -2.63 -2.50 -2.70 0.64", "O 77 (InZn3) 3.03 -1.73 -1.11 -1.11 -1.11 0.88", "O 80 (Zn4) 3.03 2.19 2.24 2.10 2.27 0.44", "O 98 (InZn3) 3.05 2.53 2.64 2.59 2.67 0.66", "O 130 (In3Zn) 3.06 2.61 2.59 2.46 2.77 0.76", "Zn 32 (4 O) 3.16 -14.5 -17.2 -17.5 -18.0 0.76", "In 3 (6 O) 3.44 168 180 178 188 0.33", "O 110 (In2Zn2) 3.48 2.55 2.80 2.64 2.91 0.66", "Zn 71 (4 O) 3.53 -26.3 -26.5 -26.8 -27.9 0.86", "Zn 56 (4 O) 3.55 43.5 41.6 42.3 41.9 0.28", "In 8 (6 O) 3.63 214 200 199 213 0.39", "O 127 (In2Zn3) 3.73 -1.70 -1.90 -1.84 -1.95 0.45", "Zn 70 (4 O) 3.77 16.3 15.9 16.5 16.5 0.88", "Zn 48 (4 O) 3.78 35.2 36.6 37.4 36.7 0.14", "O 74 (InZn2) 3.78 4.45 4.58 4.27 4.77 0.16", "O 138 (In2Zn2) 3.79 1.58 -1.30 -1.24 -1.38 0.77", "In 2 (5 O) 3.84 213 228 226 242 0.50", "O 151 (Zn4) 3.85 -2.43 -2.57 -2.48 -2.62 0.86", "O 87 (InZn3) 3.88 -2.84 -2.95 -2.86 -3.10 0.63"]}, "run_times": ["r²SCAN ground state, with core levels and field gradients, in VASP, 2 runs (156 to 158 atoms): 632 to 665 s each on 16 vCPUs (AMD EPYC, Intel Xeon).", "LAK ground state, with core levels and field gradients, in VASP (158 atoms): 842 s on 16 vCPUs (AMD EPYC).", "HSE06 ground state, with core levels and field gradients, in VASP (158 atoms): 2,892 s on 16 vCPUs (Intel Xeon)."]}